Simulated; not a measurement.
{"formula": "DyCuOSe", "space_group": "P4/nmm", "property": "orbital make-up of the electronic states", "method": {"name": "r²SCAN, with Löwdin's projections of the states", "program": "our DFT code", "known_error": "In our tests on 61 crystals, our DFT code and VASP agreed within 0.05 eV on a centre and 1 point on a share nine times in ten, but another choice of orbitals often changes a share by 10 to 60% of itself, and typically moves a centre by 0.1 eV, or by 0.3 for an early metal's d and 0.7 for a metal's p."}, "notes": ["Our DFT code projects the states on free atoms' orbitals, made orthogonal by Löwdin's method, and our own script averages over energy, so counts and shares are approximate.", "A shell's centre is the mean energy of the middle 80% of its filled states, over all its element's atoms, and its marks are the means around their 10% and 90% points. Its count includes its share of the bonds, so a formally empty shell has one too.", "What a shell has below the lowest energy that is counted, as in the 2s bands of N, O and F, is left out, so its count can be short.", "Energies are from the valence-band top, and states are counted down to −12 eV. A shell may have gaps between its marks, so its centre is a mean and needn't be a level. Weight in a distant band can pull a mark far out, and the centre too.", "The shares of the highest filled and the lowest empty state are means over any states that are degenerate with them. Those within 0.3 eV can differ, since a flatter band nearby can outweigh that state.", "The d shell of Dy is wide enough to take in part of the neighbours' states, so its weight in the filled states can be too high.", "These states are calculated without spin–orbit coupling, which would split Se 4p.", "The remaining notes are on the crystal's structure and ground state.", "Dy is calculated as trivalent, with its 4f electrons held in the core, so their moment and levels are left out. Its PAW file is pslibrary's, regenerated with an added f projector that was set by agreement with VASP.", "r²SCAN puts Cu's and Ag's filled d levels too high, so such a compound's gap is typically 0.6 to 1.1 eV too narrow, and can close."], "caution": "Some of these results are doubtful; see the notes after them.", "values": {"filled_shells": {"Dy 5d": {"electrons_per_atom": 1.3, "centre_eV": -4.51, "lower_mark_eV": -5.8, "upper_mark_eV": -2.0}, "Cu 3d": {"electrons_per_atom": 9.8, "centre_eV": -2.11, "lower_mark_eV": -3.8, "upper_mark_eV": -0.9}, "O 2p": {"electrons_per_atom": 4.9, "centre_eV": -4.16, "lower_mark_eV": -5.5, "upper_mark_eV": -2.9}, "Se 4p": {"electrons_per_atom": 4.9, "centre_eV": -3.69, "lower_mark_eV": -5.8, "upper_mark_eV": -0.7}}, "shares_within_0.3_eV_of_the_valence_band_top_percent": {"Se 4p": 49, "Cu 3d": 42, "Dy 5d": 4, "O 2p": 3, "the rest": 3}, "shares_within_0.3_eV_of_the_conduction_band_bottom_percent": {"Se 4p": 16, "Dy 5d": 9, "O 2p": 1, "the rest": 74}, "shares_of_the_highest_filled_state_percent": {"Se 4p": 54, "Cu 3d": 39, "O 2p": 4, "Dy 5d": 3, "the rest": 1}, "shares_of_the_lowest_empty_state_percent": {"Se 4p": 12, "Dy 5d": 7, "the rest": 81}}, "structure": {"origin_choice": 2, "cell": {"a": 3.861, "c": 8.726}, "sites": [["Dy", "2c", 0.25, 0.25, 0.3716], ["Cu", "2a", 0.75, 0.25, 0], ["O", "2b", 0.75, 0.25, 0.5], ["Se", "2c", 0.25, 0.25, 0.8177]], "relaxed_in": "r²SCAN", "starting_structure": "a calculated one from the Materials Project"}, "ground_state": {"method": "r²SCAN", "program": "our DFT code", "energy_above_hull_meV_per_atom": 10, "magnetic_order_without_4f_moments": "none"}, "notes_on_the_results": {"notes": ["The rest of the states lies in shells that aren't named, such as most elements' outer s, or in no orbital, as between the atoms. At the conduction-band bottom it is so large that the named shells are a poor description. Most metals' empty p shells aren't projected on, so their neighbours' counts and shares take in part of that weight."]}, "run_times": {"this_property": ["Our DFT code, r²SCAN single point with density of states (8 atoms, 147 k-points, 1,372-point k-mesh for the density of states): 11 s on 16 vCPUs (AMD EPYC)."]}}